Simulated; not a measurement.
{"formula": "TiFeRuSn", "space_group": "F-43m", "property": "Bader charges", "method": {"name": "r²SCAN, with Bader's analysis of the density", "program": "our DFT code", "known_error": "In our tests on over 100 crystals, our DFT code's and VASP's mean charges of an element differed by 0.01 e in the median, and by about 0.3 e at most, in perchlorates, where our DFT code's match a calculation with all the electrons."}, "notes": ["A Bader charge is not an oxidation state: in a salt it's usually smaller, and in an alloy it also counts how the atoms share the space.", "Our own script averages the atoms' charges, and gives any maximum of the density on a bond between two like atoms of a non-metal or metalloid to those atoms.", "The values leave out spin–orbit coupling.", "The remaining notes are on the crystal's structure and ground state.", "r²SCAN puts the magnetic metals Cr, Fe and Co too low in energy beside many of their compounds, so one that has been made can seem unstable, most of all where that element is among its competing phases.", "r²SCAN can choose the wrong magnetic order, or give one to a crystal that really has none."], "caution": "The crystal's structure or ground state is in some doubt; see the notes after the results.", "values": {"mean_charges_e": {"Ti": 1.4, "Fe": -0.39, "Ru": -1.21, "Sn": 0.2}, "mean_basin_volumes_Å3": {"Ti": 9.6, "Fe": 13.7, "Ru": 18.8, "Sn": 16.4}}, "structure": {"cell": {"a": 6.158}, "sites": [["Ti", "4a", 0, 0, 0], ["Fe", "4c", 0.25, 0.25, 0.25], ["Ru", "4d", 0.75, 0.75, 0.75], ["Sn", "4b", 0.5, 0.5, 0.5]], "relaxed_in": "r²SCAN", "starting_structure": "a calculated one from the Open Quantum Materials Database"}, "ground_state": {"method": "r²SCAN", "program": "our DFT code", "energy_above_hull_meV_per_atom": 83, "magnetic_order": "antiferromagnetic"}, "notes_on_the_results": {"notes": ["The remaining notes are on the crystal's structure and ground state.", "Calculated moments can open a gap as narrow as this crystal's in one that is really a metal, as r²SCAN's do in TaSe₂, though a real gap may also be wider."]}, "run_times": {"this_property": ["Our DFT code, r²SCAN single point with Bader charges (8 atoms, 392 k-points, spin-polarised): 76 s on 4 vCPUs (AMD EPYC)."]}}